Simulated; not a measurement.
{"formula": "HgCdS2", "space_group": "Pmn2_1", "property": "Seebeck coefficient against doping and temperature", "of": {"carriers": "electrons"}, "method": {"name": "Boltzmann equation at a constant relaxation time, on r²SCAN's bands with spin–orbit coupling and without rVV10", "program": "The DFT code and BoltzTraP2 26.3.1", "known_error": "In our tests on 18 doped crystals with gaps under 1 eV in r²SCAN, it missed 76 measured coefficients by 24 μV/K in the median, and nine in ten by under 100."}, "notes": ["BoltzTraP2 interpolated the bands from 145 k-points that symmetry leaves distinct, and misses further points near the edges by about 1 meV.", "Each mass is that of one parabolic band with as many electrons and the same conductivity or Seebeck coefficient. Those are of the electrons alone, and count the undoped crystal's own among them.", "The values without an axis are for grains of all orientations side by side.", "While one sign of carrier conducts, the coefficient depends on how the relaxation time changes with energy, and not on its length. The second set of values has scattering in proportion to the density of states, which in doped crystals missed measurements by more, nearly always falling short, and sometimes had the wrong sign.", "The highest power factor is sought among the dopings of 10¹⁷ to 10²¹ per cm³ that give the coefficient the carriers' own sign, and leave the Fermi level within 0.5 eV of the gap.", "Doping only moves the Fermi level in the static crystal's bands, which is crude at 10²¹ per cm³. Phonon drag and polarons are left out, and whether the crystal can be so doped or so heated isn't calculated.", "The remaining notes are on the crystal's structure and ground state.", "Without spin–orbit coupling, a narrow gap in r²SCAN+rVV10 of a compound of Sb, Te, Hg or Tl can be too wide as well as too narrow."], "caution": "Some of these results are doubtful; see the notes after them.", "structure": {"cell": {"a": 4.162, "b": 7.18, "c": 6.78}, "sites": [["Hg", "2a", 0, 0.0849, 0], ["Cd", "2a", 0, 0.4174, 0.4981], ["S", "2a", 0, 0.0846, 0.6222], ["S", "2a", 0, 0.4207, 0.1242]], "relaxed_in": "r²SCAN+rVV10", "starting_structure": "a calculated one from the Alexandria database"}, "values": {"net_doping_per_cm3": [1e+18, 1e+19, 1e+20, 1e+21], "seebeck_coefficient_microvolt_per_K": {"300 K": [-196, -65, null, null], "600 K": [-288, -124, null, null], "900 K": [-312, -171, -64, null]}, "seebeck_coefficient_with_scattering_by_density_of_states_microvolt_per_K": {"300 K": [-142, -28, null, null], "600 K": [-223, -66, null, null], "900 K": [-262, -102, -10, null]}, "seebeck_coefficient_by_axis_microvolt_per_K": {"a": {"300 K": [-195, -65, null, null], "600 K": [-287, -123, null, null], "900 K": [-308, -170, -64, null]}, "b": {"300 K": [-196, -65, null, null], "600 K": [-288, -123, null, null], "900 K": [-314, -171, -64, null]}, "c": {"300 K": [-196, -66, null, null], "600 K": [-289, -124, null, null], "900 K": [-314, -172, -64, null]}}, "conductivity_over_relaxation_time_1e18_per_ohm_m_s": {"300 K": [0.27, 2.2, null, null], "600 K": [0.24, 2.1, null, null], "900 K": [0.26, 1.9, 12, null]}, "conductivity_over_relaxation_time_by_axis_1e18_per_ohm_m_s": {"a": {"300 K": [0.28, 2.3, null, null], "600 K": [0.25, 2.1, null, null], "900 K": [0.26, 2.0, 13, null]}, "b": {"300 K": [0.26, 2.1, null, null], "600 K": [0.23, 2.0, null, null], "900 K": [0.25, 1.8, 12, null]}, "c": {"300 K": [0.27, 2.2, null, null], "600 K": [0.24, 2.1, null, null], "900 K": [0.26, 1.9, 13, null]}}, "undoped_seebeck_coefficient_microvolt_per_K": {"600 K": -440, "900 K": -289}, "undoped_seebeck_coefficient_with_scattering_by_density_of_states_microvolt_per_K": {"600 K": -520, "900 K": -333}, "undoped_seebeck_coefficient_by_axis_microvolt_per_K": {"a": {"600 K": -410, "900 K": -272}, "b": {"600 K": -452, "900 K": -300}, "c": {"600 K": -461, "900 K": -295}}, "undoped_conductivity_over_relaxation_time_1e18_per_ohm_m_s": {"600 K": 0.0078, "900 K": 0.12}, "undoped_conductivity_over_relaxation_time_by_axis_1e18_per_ohm_m_s": {"a": {"600 K": 0.0082, "900 K": 0.12}, "b": {"600 K": 0.0074, "900 K": 0.11}, "c": {"600 K": 0.0076, "900 K": 0.12}}, "undoped_carriers_of_each_sign_per_cm3": {"600 K": 2.9e+16, "900 K": 5e+17}, "fermi_level_above_the_conduction_band_bottom_eV": {"300 K": [0.02, 0.16, null, null], "600 K": [-0.04, 0.14, null, null], "900 K": [-0.1, 0.1, 0.5, null]}, "conductivity_mass_in_electron_masses": {"300 K": [0.1, 0.13, null, null], "600 K": [0.12, 0.14, null, null], "900 K": [0.13, 0.15, 0.23, null]}, "seebeck_mass_in_electron_masses": {"300 K": [0.092, 0.1, null, null], "600 K": [0.1, 0.11, null, null], "900 K": [0.11, 0.12, 0.16, null]}, "highest_power_factor_over_relaxation_time_1e10_W_per_m_K2_s": {"300 K": 1.1, "600 K": 3.2, "900 K": 5.8}, "doping_at_that_power_factor_per_cm3": {"300 K": 2e+18, "600 K": 9e+18, "900 K": 2e+19}, "seebeck_coefficient_at_that_power_factor_microvolt_per_K": {"300 K": -137, "600 K": -130, "900 K": -127}, "gap_of_these_bands_eV": 0.65}, "ground_state": {"method": "r²SCAN+rVV10", "program": "dft", "energy_above_hull_meV_per_atom": 25, "magnetic_order": "none"}, "notes_on_the_results": {"notes": ["The undoped crystal's own electrons and holes change the coefficient by 10 μV/K or more up to 10¹⁸ per cm³ at 900 K, and the second set's often at heavier doping and lower temperature too. Those values hang on the gap, and on giving electrons and holes the same relaxation time. r²SCAN usually makes a gap too narrow. HSE06 gives these bands a gap of 1.25 eV.", "The bands have a gap of 0.65 eV, against a gap of 0.66 eV without spin–orbit coupling.", "Within 0.3 eV of their bottom, the conduction bands have minima at Γ (one valley).", "The undoped values hang on the gap, and the coefficient above all on the assumption that electrons and holes have the same relaxation time. At 600 K they hold only for a perfect crystal, since a real one's defects can outnumber so few carriers. At 300 K the gap is too wide for the sums to give them.", "A null Seebeck coefficient at one doping is where the Fermi level would lie over 0.5 eV beyond the gap, which wasn't calculated."]}, "run_times": {"this_property": ["r²SCAN single point, 2 runs (8 atoms): 9 s (54 k-points) and 19 s (180 k-points) on 4 vCPUs (AMD EPYC).", "r²SCAN single point with band energies (8 atoms, 128 k-points, bands at 142 k-points): 17 s on 16 vCPUs (AMD EPYC).", "r²SCAN single point with band energies (8 atoms, 128 k-points, bands at 4 k-points): 17 s on 4 vCPUs (AMD EPYC).", "r²SCAN+SOC single point with band energies, 4 runs (8 atoms, 90 k-points): from 19 s (bands at 27 k-points) to 26 s (bands at 59 k-points) on 16 vCPUs, summing to 89 s.", "BoltzTraP2, band interpolation and Boltzmann transport (8 atoms, 14 bands, 145 irreducible k-points): 11 s on 4 vCPUs (AMD EPYC).", "BoltzTraP2, band interpolation and search for valleys (8 atoms, 14 bands, 145 irreducible k-points): 9 s on 4 vCPUs (AMD EPYC).", "Together these used 33 vCPU-minutes."]}}